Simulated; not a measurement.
{"formula": "ZnInGaSe4", "space_group": "I-4", "property": "electronic permittivity and Born charges", "method": {"name": "HSE06 perturbation theory, with the ions held, on the structure from r²SCAN+rVV10", "program": "dft", "known_error": "In our tests of HSE06 on 19 crystals without moments, the electronic permittivity was typically 2% from the measured one, and at worst 35% too low."}, "notes": ["The indices and the reflectance, at normal incidence, hold well below the gap and above the vibrations, and the polarisability is by Clausius and Mossotti's relation. A single permittivity is a mean over directions, and the single index and the reflectance follow from the mean electronic permittivity. The principal indices are listed lowest first, and the birefringence is their spread.", "Tensors have x along a and y in the plane of a and b, and a Born tensor is that of the atom at its site's listed position, with a row for each direction of the field.", "The structure's stability wasn't tested in HSE06.", "The remaining notes are on the crystal's structure and ground state.", "The gap in r²SCAN+rVV10 is typically 20 to 30% too narrow, by our tests."], "caution": "Some of these results are doubtful; see the notes after them.", "structure": {"cell": {"a": 5.556, "c": 11.401}, "sites": [["Zn", "2a", 0, 0, 0], ["In", "2c", 0, 0.5, 0.25], ["Ga", "2b", 0, 0, 0.5], ["Se", "8g", 0.2193, 0.2733, 0.6261]], "relaxed_in": "r²SCAN+rVV10", "starting_structure": "a calculated one, made by putting other elements into a structure from the Materials Project or the Crystallography Open Database and relaxing it with the learned potential PET-OMat"}, "values": {"electronic_permittivity": 6.61, "refractive_index": 2.57, "principal_refractive_indices": [2.565, 2.574, 2.574], "birefringence": 0.008, "reflectance_below_the_gap": 0.194, "electronic_polarisability_Å3_per_formula_unit": 27.4, "electronic_permittivity_tensor": [[6.62, 0, 0], [0, 6.62, 0], [0, 0, 6.58]], "born_charges_e": [{"site": "Zn", "mean": 2.06, "tensor": [[2.21, -0.43, 0], [0.43, 2.21, 0], [0, 0, 1.77]]}, {"site": "In", "mean": 2.84, "tensor": [[2.59, -0.17, 0], [0.17, 2.59, 0], [0, 0, 3.33]]}, {"site": "Ga", "mean": 2.61, "tensor": [[2.65, 0.68, 0], [-0.68, 2.65, 0], [0, 0, 2.53]]}, {"site": "Se", "mean": -1.88, "tensor": [[-1.97, -0.49, -0.51], [-0.46, -1.76, 0.35], [-0.36, 0.22, -1.91]]}]}, "ground_state": {"method": "r²SCAN+rVV10", "program": "dft", "energy_above_hull_meV_per_atom": 3, "magnetic_order": "none"}, "notes_on_the_results": {"notes": ["Those differ slightly, which adds to the error of any difference between the runs, and can by itself fail a check.", "The field's first k-mesh was too coarse, so HSE06's response is from a finer one."]}, "run_times": {"this_property": ["HSE06 single point (7 atoms, 32 k-points): 19 s on 16 vCPUs (Intel Xeon).", "HSE06 DFPT permittivity and Born charges with their ground state (7 atoms, 32 k-points): 5.4 min on 16 vCPUs (Intel Xeon).", "r²SCAN DFPT permittivity and Born charges with their ground state (7 atoms, 32 k-points): 94 s on 4 vCPUs (Intel Xeon).", "r²SCAN DFPT permittivity and Born charges with their ground state (7 atoms, 75 k-points, 6×6×6 k-mesh for the density and further k-points of its own for the field's response): 24 s on 16 vCPUs (AMD EPYC).", "HSE06 DFPT permittivity and Born charges with their ground state (7 atoms, 5×5×5 k-mesh, further k-points of its own for the field's response): 3.0 min on 32 vCPUs (Intel Xeon).", "Together these used 3.3 vCPU-hours."]}}